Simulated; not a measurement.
{"film": "amorphous In–Ga oxide (In:Ga = 1:1)", "defect": "one H in an oxygen vacancy", "method": "Plane-wave PAW DFT in VASP 6.6.1, with the potentials In_d, Ga_d_GW, Zn, O and H, at 450 eV, in a periodic amorphous cell of about 72 metal atoms, made self-consistent at the one k-point (¼, ¼, ¼). Each run begins with a rough one in PBEsol, which in a charged cell gives a BRMIX warning, as it starts from neutral atoms. Every run is a single point at a structure that r²SCAN relaxed in our DFT code, in a cell that a learned potential had quenched. A defect's structure is a minimum from a search about one site. It needn't be the lowest there, nor its charge the stable one. The cell has one defect for about 100 O, and a uniform background cancels any charge. Its O are matched to the perfect film's by the least movement, which also names any vacant site, and a distance from the defect is from the nearest of that site and its H. r²SCAN and LAK are meta-GGAs, and HSE06 is a screened hybrid. A shift is a core electron's binding energy, as XPS sees it, less its element's mean in the perfect cell. An initial-state shift has no hole, and is that of the depth of r²SCAN's 1s level, for the metals too. A shift with the hole comes from the cost in total energy of taking an electron from one atom's O 1s, In 3d, Ga 2p or Zn 2p shell and out of the cell, while the valence electrons relax, without spin, and the atoms and the other core electrons are held. That cost less the 1s level's depth is set against its mean over eight O, or two atoms of that metal, drawn at random from the perfect cell, and the difference is added to the initial-state shift. A defect's cell is aligned with the perfect one on the levels of the half of the atoms that lie furthest from the defect. The atoms described are any hydroxyl's O, the nearest metal to any H on metal and, where electrons are trapped, the nearby metal or pair of metals whose spheres gain most s electrons in r²SCAN. Beside an H, those must also match the metals that hold the electrons in our DFT code. If that leaves no O or no metal, the most changed one is added, which is that within 4 Å whose 1s level the defect moves most, up or down. In, Ga and Zn count as bonded to O within 2.65, 2.35 and 2.5 Å, and to H within 2.45, 2.2 and 2.25, and H to O within 1.3. Sites with no such form, which can be most of them, give no value. Two sites that lead to one form count once, and a quantity is over those that have it in all its methods.", "film's_making": "The film is modelled by 8 cubic, periodic and stoichiometric cells of 180 atoms, with no surface and no hydrogen of their own. A learned potential cooled each from a melt, at 10 K/ps from 1,900 to 700 K, at no pressure. r²SCAN relaxed the cells to zero pressure, though a cube keeps a shear stress of about 1 GPa, and aged them: it put a vacancy (neutral, and +2) or a proton at each O, or a hydride beside each metal atom, relaxed, undid that and relaxed again, and kept any form that was over 0.04 eV lower with no O–O or metal–metal bond. A wider search can still find lower ones. A sputtered or ALD film isn't made so, and its structure may differ.", "known_errors": "An initial-state shift can have the wrong sign beside a defect: in our first 450 or so defects, r²SCAN's hole added 0.4 to 1.0 eV at a hydroxyl, and took 0.3 to 1.0 eV from a metal with trapped electrons, 0.2 ± 0.1 from a hydride's metal and 0.1 ± 0.2 from an O beside a vacancy. Beside a charged defect that was alone, with no free carriers, the shifts would be roughly 0.2 eV higher for each positive charge and lower for each negative one, which can be 100% of them, and that isn't added. The few drawn atoms leave the zero of the shifts with a hole unsure by about 0.04 eV, or 8% of a shift of 0.5 eV. In five defects' cells, a cutoff of 600 eV or four k-points moved r²SCAN's shifts by at most 0.01 eV, or 2% of their mean size. Between gases, such shifts were within about 5% of those of PySCF with all electrons, though each metal had only two or three gases. No larger cell was tried, and no second code has repeated a film.", "lab_check": "Against hydroxyls' measured O 1s shifts in eight crystalline hydroxides and oxyhydroxides, r²SCAN's were 14% (0.16 eV) off on average, mostly too small, which passes our bar of 25%. LAK's and HSE06's were 12% off. In amorphous InGaZnO₄, ZnGa₂O₄ and ZnAl₂O₄, seven separations of O 1s from a metal's line, less the same in that metal's own oxide, were 92% (0.23 eV) off in r²SCAN, which misses that bar, though the sources themselves scatter by 0.1 to 0.3 eV. The shifts of metal–metal bonds in GaSe and InSe had the right sign and were 33% too small, but are too few for a test. No shift at a vacancy or a hydride was checked.", "summary_of": "XPS shifts", "density_g/cm³": 6.02, "cells": 8, "the Ga 2p shift of a metal with a share of the trapped electrons at charge −1 (with two electrons trapped on metals), with the hole, in eV": {"values": 24, "how_many_of_those_are_of_a_form_that": {"is of a sort that in HSE06 is almost never as stable as charge +1, except in Ga-rich films with no In": 24, "leaves a lasting rearrangement of the film": 6, "lies over another that a wider search found at its site": 14, "is shallow in r²SCAN, and may ionise in a larger cell": 9, "relaxes to another structure in HSE06": 2}, "mean": {"r²SCAN": -0.53, "LAK": -0.57, "HSE06": -0.57}, "standard_deviation": {"r²SCAN": 0.32, "LAK": 0.32, "HSE06": 0.35}, "least": {"r²SCAN": -1.23, "LAK": -1.24, "HSE06": -1.33}, "most": {"r²SCAN": 0.18, "LAK": 0.16, "HSE06": 0.2}, "mean_by_the_atom's_neighbours,_or_for_a_hydroxyl's_H_by_its_O's": {"3 O (15 values)": {"r²SCAN": -0.48, "LAK": -0.51, "HSE06": -0.51}, "4 O (6 values)": {"r²SCAN": -0.73, "LAK": -0.77, "HSE06": -0.78}}}, "the Ga 2p shift of the nearest metal to an H on metal at charge +1, with the hole, in eV": {"values": 17, "how_many_of_those_are_of_a_form_that": {"leaves a lasting rearrangement of the film": 2, "lies over another that a wider search found at its site": 1}, "mean": {"r²SCAN": 0.16, "LAK": 0.16, "HSE06": 0.17}, "standard_deviation": {"r²SCAN": 0.28, "LAK": 0.29, "HSE06": 0.3}, "least": {"r²SCAN": -0.26, "LAK": -0.29, "HSE06": -0.29}, "most": {"r²SCAN": 0.82, "LAK": 0.83, "HSE06": 0.84}, "mean_by_the_atom's_neighbours,_or_for_a_hydroxyl's_H_by_its_O's": {"3 O and 1 H (10 values)": {"r²SCAN": 0.18, "LAK": 0.17, "HSE06": 0.19}, "4 O and 1 H (7 values)": {"r²SCAN": 0.13, "LAK": 0.14, "HSE06": 0.14}}}, "the Ga 2p shift of the nearest metal to an H on metal at charge −1 (with two electrons trapped on metals), with the hole, in eV": {"values": 18, "how_many_of_those_are_of_a_form_that": {"is of a sort that in HSE06 is almost never as stable as charge +1, except in Ga-rich films with no In": 18, "leaves a lasting rearrangement of the film": 6, "lies over another that a wider search found at its site": 12, "is shallow in r²SCAN, and may ionise in a larger cell": 6, "relaxes to another structure in HSE06": 1}, "mean": {"r²SCAN": -0.12, "LAK": -0.13, "HSE06": -0.14}, "standard_deviation": {"r²SCAN": 0.33, "LAK": 0.33, "HSE06": 0.35}, "least": {"r²SCAN": -0.74, "LAK": -0.78, "HSE06": -0.78}, "most": {"r²SCAN": 0.66, "LAK": 0.64, "HSE06": 0.69}, "mean_by_the_atom's_neighbours,_or_for_a_hydroxyl's_H_by_its_O's": {"3 O and 1 H (14 values)": {"r²SCAN": -0.1, "LAK": -0.12, "HSE06": -0.12}, "4 O and 1 H (4 values)": {"r²SCAN": -0.17, "LAK": -0.17, "HSE06": -0.18}}}, "the In 3d shift of a metal with a share of the trapped electrons at charge −1 (with two electrons trapped on metals), with the hole, in eV": {"values": 36, "how_many_of_those_are_of_a_form_that": {"is of a sort that in HSE06 is almost never as stable as charge +1, except in Ga-rich films with no In": 36, "leaves a lasting rearrangement of the film": 5, "is shallow in r²SCAN, and may ionise in a larger cell": 16, "lies over another that a wider search found at its site": 18, "relaxes to another structure in HSE06": 2}, "mean": {"r²SCAN": -0.46, "LAK": -0.47, "HSE06": -0.51}, "standard_deviation": {"r²SCAN": 0.28, "LAK": 0.29, "HSE06": 0.31}, "least": {"r²SCAN": -1.08, "LAK": -1.1, "HSE06": -1.16}, "most": {"r²SCAN": 0.2, "LAK": 0.19, "HSE06": 0.21}, "mean_by_the_atom's_neighbours,_or_for_a_hydroxyl's_H_by_its_O's": {"2 O (3 values)": {"r²SCAN": -0.66, "LAK": -0.66, "HSE06": -0.73}, "3 O (9 values)": {"r²SCAN": -0.29, "LAK": -0.3, "HSE06": -0.31}, "4 O (13 values)": {"r²SCAN": -0.52, "LAK": -0.54, "HSE06": -0.57}, "5 O (8 values)": {"r²SCAN": -0.52, "LAK": -0.52, "HSE06": -0.6}}}, "the In 3d shift of the nearest metal to an H on metal at charge +1, with the hole, in eV": {"values": 7, "how_many_of_those_are_of_a_form_that": {"leaves a lasting rearrangement of the film": 2, "relaxes to another structure in HSE06": 1}, "mean": {"r²SCAN": 0.22, "LAK": 0.22, "HSE06": 0.23}, "standard_deviation": {"r²SCAN": 0.22, "LAK": 0.23, "HSE06": 0.25}, "least": {"r²SCAN": -0.15, "LAK": -0.15, "HSE06": -0.2}, "most": {"r²SCAN": 0.52, "LAK": 0.54, "HSE06": 0.56}, "mean_by_the_atom's_neighbours,_or_for_a_hydroxyl's_H_by_its_O's": {"4 O and 1 H (3 values)": {"r²SCAN": 0.32, "LAK": 0.32, "HSE06": 0.34}, "5 O and 1 H (3 values)": {"r²SCAN": 0.07, "LAK": 0.08, "HSE06": 0.06}}}, "the In 3d shift of the nearest metal to an H on metal at charge −1 (with two electrons trapped on metals), with the hole, in eV": {"values": 12, "how_many_of_those_are_of_a_form_that": {"is of a sort that in HSE06 is almost never as stable as charge +1, except in Ga-rich films with no In": 12, "is shallow in r²SCAN, and may ionise in a larger cell": 7, "lies over another that a wider search found at its site": 5, "relaxes to another structure in HSE06": 1}, "mean": {"r²SCAN": -0.22, "LAK": -0.23, "HSE06": -0.24}, "standard_deviation": {"r²SCAN": 0.24, "LAK": 0.24, "HSE06": 0.25}, "least": {"r²SCAN": -0.74, "LAK": -0.75, "HSE06": -0.8}, "most": {"r²SCAN": 0.02, "LAK": 0.0, "HSE06": 0.0}, "mean_by_the_atom's_neighbours,_or_for_a_hydroxyl's_H_by_its_O's": {"4 O and 1 H (9 values)": {"r²SCAN": -0.19, "LAK": -0.21, "HSE06": -0.21}, "5 O and 1 H (3 values)": {"r²SCAN": -0.3, "LAK": -0.3, "HSE06": -0.32}}}, "the O 1s shift of the most changed O within 4 Å at charge +1, with the hole, in eV": {"values": 24, "how_many_of_those_are_of_a_form_that": {"leaves a lasting rearrangement of the film": 4, "relaxes to another structure in HSE06": 1, "lies over another that a wider search found at its site": 1}, "mean": {"r²SCAN": 0.22, "LAK": 0.23, "HSE06": 0.23}, "standard_deviation": {"r²SCAN": 0.45, "LAK": 0.46, "HSE06": 0.46}, "least": {"r²SCAN": -0.56, "LAK": -0.62, "HSE06": -0.59}, "most": {"r²SCAN": 1.3, "LAK": 1.34, "HSE06": 1.35}, "mean_by_the_atom's_neighbours,_or_for_a_hydroxyl's_H_by_its_O's": {"Ga3 (4 values)": {"r²SCAN": 0.57, "LAK": 0.57, "HSE06": 0.58}, "In2Ga (5 values)": {"r²SCAN": 0.17, "LAK": 0.17, "HSE06": 0.19}, "In2Ga2 (4 values)": {"r²SCAN": 0.23, "LAK": 0.23, "HSE06": 0.24}, "In3Ga (3 values)": {"r²SCAN": 0.44, "LAK": 0.45, "HSE06": 0.46}, "In4 (4 values)": {"r²SCAN": 0.02, "LAK": 0.04, "HSE06": 0.03}, "InGa2 (3 values)": {"r²SCAN": 0.05, "LAK": 0.07, "HSE06": 0.05}}}, "the O 1s shift of the most changed O within 4 Å at charge −1 (with two electrons trapped on metals), with the hole, in eV": {"values": 33, "how_many_of_those_are_of_a_form_that": {"is of a sort that in HSE06 is almost never as stable as charge +1, except in Ga-rich films with no In": 33, "leaves a lasting rearrangement of the film": 6, "lies over another that a wider search found at its site": 19, "is shallow in r²SCAN, and may ionise in a larger cell": 14, "relaxes to another structure in HSE06": 2}, "mean": {"r²SCAN": -0.36, "LAK": -0.38, "HSE06": -0.38}, "standard_deviation": {"r²SCAN": 0.59, "LAK": 0.6, "HSE06": 0.6}, "least": {"r²SCAN": -1.33, "LAK": -1.35, "HSE06": -1.39}, "most": {"r²SCAN": 1.25, "LAK": 1.27, "HSE06": 1.27}, "mean_by_the_atom's_neighbours,_or_for_a_hydroxyl's_H_by_its_O's": {"In2Ga (10 values)": {"r²SCAN": -0.5, "LAK": -0.51, "HSE06": -0.52}, "In3 (4 values)": {"r²SCAN": -0.91, "LAK": -0.94, "HSE06": -0.94}, "In3Ga (6 values)": {"r²SCAN": -0.33, "LAK": -0.36, "HSE06": -0.36}, "InGa2 (8 values)": {"r²SCAN": -0.37, "LAK": -0.38, "HSE06": -0.4}}}, "the change from the perfect film in the mean initial-state shift of the O within 4 Å of the defect at charge +1, in eV": {"values": 24, "how_many_of_those_are_of_a_form_that": {"leaves a lasting rearrangement of the film": 4, "relaxes to another structure in HSE06": 1, "lies over another that a wider search found at its site": 1}, "mean": {"r²SCAN": 0.11}, "standard_deviation": {"r²SCAN": 0.09}, "least": {"r²SCAN": -0.06}, "most": {"r²SCAN": 0.28}}, "the change from the perfect film in the mean initial-state shift of the O within 4 Å of the defect at charge −1 (with two electrons trapped on metals), in eV": {"values": 33, "how_many_of_those_are_of_a_form_that": {"is of a sort that in HSE06 is almost never as stable as charge +1, except in Ga-rich films with no In": 33, "leaves a lasting rearrangement of the film": 6, "lies over another that a wider search found at its site": 19, "is shallow in r²SCAN, and may ionise in a larger cell": 14, "relaxes to another structure in HSE06": 2}, "mean": {"r²SCAN": -0.06}, "standard_deviation": {"r²SCAN": 0.09}, "least": {"r²SCAN": -0.21}, "most": {"r²SCAN": 0.21}}, "the change from the perfect film in the number of the cell's O with an initial-state shift of over +0.8 eV at charge +1": {"values": 24, "how_many_of_those_are_of_a_form_that": {"leaves a lasting rearrangement of the film": 4, "relaxes to another structure in HSE06": 1, "lies over another that a wider search found at its site": 1}, "mean": {"r²SCAN": 0.75}, "standard_deviation": {"r²SCAN": 1.03}, "least": {"r²SCAN": -1.0}, "most": {"r²SCAN": 3.0}}, "the change from the perfect film in the number of the cell's O with an initial-state shift of over +0.8 eV at charge −1 (with two electrons trapped on metals)": {"values": 33, "how_many_of_those_are_of_a_form_that": {"is of a sort that in HSE06 is almost never as stable as charge +1, except in Ga-rich films with no In": 33, "leaves a lasting rearrangement of the film": 6, "lies over another that a wider search found at its site": 19, "is shallow in r²SCAN, and may ionise in a larger cell": 14, "relaxes to another structure in HSE06": 2}, "mean": {"r²SCAN": -0.24}, "standard_deviation": {"r²SCAN": 0.83}, "least": {"r²SCAN": -2.0}, "most": {"r²SCAN": 1.0}}}